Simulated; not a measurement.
{"formula": "K6SnBr8", "space_group": "R-3", "property": "lattice thermal conductivity", "of": {"temperature_K": 600}, "method": {"name": "the phonons' Boltzmann equation with three-phonon, four-phonon and isotope scattering, and wave-like tunnelling between branches, on forces from r²SCAN+rVV10", "program": "The DFT code, phono3py 4.13 and FourPhonon 1.3, with our own scripts for the force constants", "known_error": "In our tests near 300 K, some in PBEsol, crystals that were too anharmonic for this method or had imaginary modes came out at 0.3 to 4 times the measured value."}, "notes": ["The crystal is taken as perfectly ordered, and any mixing of its elements on one kind of site, as in a solid solution, would usually lower the conductivity, and greatly if their masses differ widely.", "An element's sites are numbered in the order in which the structure lists them.", "Wavevectors q are in the reciprocal axes of the conventional cell.", "The values leave out spin–orbit coupling.", "The remaining notes are on the crystal's structure and ground state.", "The gap of a halide in r²SCAN+rVV10 is typically 25 to 35% too narrow, by our tests.", "With spin–orbit coupling a gap in r²SCAN+rVV10 is usually too narrow, so it needn't be nearer the real one than the gap without."], "caution": "Some of these results are doubtful; see the notes after them.", "values": {"conductivity_W_per_m_K": null}, "structure": {"cell": {"a": 9.607, "c": 19.312}, "sites": [["K", "18f", 0.0147, 0.4002, 0.9219], ["Sn", "3a", 0, 0, 0], ["Br", "6c", 0, 0, 0.3392], ["Br", "18f", 0.0093, 0.2586, 0.0883]], "relaxed_in": "r²SCAN+rVV10", "starting_structure": "a calculated one from the Alexandria database"}, "ground_state": {"method": "r²SCAN+rVV10", "program": "dft", "energy_above_hull_meV_per_atom": 32, "magnetic_order": "none"}, "notes_on_the_results": {"notes": ["The conductivity isn't settled, since in displacements as large as thermal motion's at 600 K the cubic forces are 46.7% of the harmonic ones, and we trust force constants of the lattice at rest only up to 30%. The fitted force constants give no imaginary phonon.", "Its phonons' widths are on average 19.3% of their frequencies, counting none as over 100%, where we trust this perturbation theory only up to 8%. Without four-phonon scattering, whose calculated rates are unsure once they are so high, the mean width would be 12.4%. The solution itself came to 0.34 W/(m K), as a mean over directions. That and the figures below may be far off, and count as no values. In our tests, crystals that were too anharmonic mostly came out at 0.4 to 0.9 times their measured conductivities, but CuI at 4 times. The force constants were fitted to the forces in 92 randomly displaced supercells, with Born charges found by perturbation theory with r²SCAN.", "By direction, the solution came to 0.37 W/(m K) in the plane of a and b, and 0.27 along c.", "The heat capacity is 1.20 MJ/(m³ K). In displacements as large as classical thermal motion's, the cubic forces are 47% of the harmonic ones. The strongest bonds set that figure, which says little of a loosely held atom. Over all the modes, most of which carry little heat, the phonons' widths are on average 19.3% of their frequencies, and would be 12.4% without four-phonon scattering. Four-phonon collisions make 20% of the scattering of those that carry the heat.", "Half of the heat is carried by phonons below 22 cm⁻¹, and nine tenths below 64, in a spectrum that reaches 167. Half is carried by free paths of over 4.8 nm, in modes that hold 0.81% of the heat capacity. Half is carried by phonons that are faster than 1.5 km/s, and half by those that live longer than 3.0 ps. These medians follow whichever modes still carry the heat, so more scattering can raise them.", "By frequency, in steps of 10 cm⁻¹ from zero, the shares of the heat are 11, 33, 25, 14, 4, 2, 2, 2, 1 and 2%, with 4% above 100. By branch, counted from the lowest at each wavevector, the first 6 carry 36, 26, 22, 1, 1 and 1%, and the other 39 together 13%.", "These are the 8 modes with the largest shares of the heat on this mesh of 441 wavevectors, each with its number of equivalent wavevectors, its frequency, speed and lifetime, and their joint share: branch 1 at q = (1/7, 0, 0), ×6, 7 cm⁻¹, 1.3 km/s, 30 ps, 6.1%; branch 3 at q = (1/7, 0, 0), ×6, 18 cm⁻¹, 3.1 km/s, 4.5 ps, 5.4%; branch 2 at q = (1/7, 0, 0), ×6, 11 cm⁻¹, 1.8 km/s, 7.9 ps, 3.3%; branch 3 at q = (1/7, 0, 1/3), ×6, 22 cm⁻¹, 2.6 km/s, 4.0 ps, 3.1%; branch 3 at q = (0, 1/7, 1/3), ×6, 22 cm⁻¹, 2.6 km/s, 3.9 ps, 3.0%; branch 1 at q = (0, 0, 1/3), ×2, 7 cm⁻¹, 1.1 km/s, 45 ps, 2.7%; branch 2 at q = (0, 0, 1/3), ×2, 7 cm⁻¹, 1.1 km/s, 45 ps, 2.7%; branch 1 at q = (1/7, 0, 1/3), ×6, 13 cm⁻¹, 1.7 km/s, 6.8 ps, 2.2%. The modes nearest Γ also stand for the longer waves that the mesh misses, so their shares, and those of the lowest frequencies, depend on the mesh. The four-phonon rates are sampled at random, so the lifetime and share of a mode that is scattered mostly that way can be far off.", "It would be 12% higher without four-phonon scattering, the same with one isotope of each element, and the same by relaxation times. Tunnelling between modes gives 56% of it, or 0.19 W/(m K), which is left out of the shares of the heat above. Our own correction for the longest sound waves, which phono3py's mesh samples poorly, gives 7% of the conductivity. In grains of 100 nm, whose walls scatter every phonon, it is 0.32 W/(m K), or 94% as much. That includes 0.19 W/(m K) of tunnelling, which was calculated again with the walls' scattering added to the modes' widths. Of the heat in those grains, tunnelling aside, half is carried below 22 cm⁻¹ and nine tenths below 69, and the lowest three branches carry 82%. With tunnelling, the conductivity within such a grain is 0.36 W/(m K) along a, 0.36 along b and 0.25 along c. Tunnelling isn't calculated again for the mean values without four-phonon scattering and with one isotope of each element, but is held at 0.19 W/(m K).", "By the fitted force constants, the lowest optical mode at Γ is 44 cm⁻¹, with 93% of its kinetic energy on Br (66% on Br2 and 27% on Br1); and the lowest mode of the waves that double the cell, at q = (0, 0, 3/2), is 19 cm⁻¹, moving the atoms mostly perpendicular to c, with 65% of its kinetic energy on Br (49% on Br2 and 17% on Br1), 23% on K and 12% on Sn. Under 40 cm⁻¹ the fit can be off by tens of cm⁻¹, and can hide a weak instability. A mode can be low because its atoms are heavy, so these shares needn't show which atom is held most loosely.", "At 600 K its phonons are strongly damped. Heat then also shifts their frequencies, which is left out, and can change the value by a third or more.", "A separate calculation of its harmonic spectrum, by frozen waves, found no imaginary mode at its own wavevectors.", "The remaining notes are on the crystal's structure and ground state.", "Another structure of this formula, one built by analogy in space group Fm-3m, lies 20 meV per atom below the crystal."]}, "run_times": {"this_property": ["Drawing of randomly displaced supercells: 2 s on 4 vCPUs (AMD EPYC).", "r²SCAN+rVV10 single point, 90 runs: from 4 s (45 atoms, 4 k-points) to 46 s (75 atoms, 4 k-points) on 16 vCPUs, summing to 20 min.", "r²SCAN+rVV10 single point, 6 runs (45 atoms, 2 k-points): 32 to 37 s each on 4 vCPUs (Intel Xeon), summing to 3.3 min.", "r²SCAN DFPT permittivity and Born charges with their ground state (15 atoms, 3×3×3 k-mesh, further k-points of its own for the field's response): 14 s on 16 vCPUs (Intel Xeon).", "phono3py and FourPhonon, phonon Boltzmann transport with three-phonon scattering and randomly sampled four-phonon processes, after a fit of force constants to given forces (15 atoms, 441 three-phonon q-points): 4.9 min on 16 vCPUs (AMD EPYC).", "Together these used 7.0 vCPU-hours."]}}